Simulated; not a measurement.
{"material": "amorphous Zr₅₀Hf₂₈Nb₂₂ oxide", "family": "amorphous high-κ oxides", "design": {"base": "Zr", "second": "Hf", "second_percent": 28, "third": "Nb", "third_percent": 22, "fourth": null, "fourth_percent": 0, "nitrogen": 0}, "nominal_atomic_percent": {"Hf": 9.0, "Nb": 7.07, "O": 67.85, "Zr": 16.08}, "method": "One cell of this glass, which learned potentials quenched from the melt and DFT then relaxed. One cell's values scatter about the glass's. Springs kept the hot anions from pairing. So fast a quench leaves more disorder than a real glass has, and the composition may really crystallise or unmix. VASP then calculated the cells in r²SCAN+rVV10 at one k-point, without spin. A cell counts as relaxed if no force is over 0.15 eV/Å. A learned potential proposes how the ions follow a strain or a field, and directions in which it slides are pinned. That can leave one cell's modulus a fifth too high. The moduli are Voigt's averages, an upper bound. Neighbours are counted within 1.32 times the cation's usual distance to its three nearest anions, and their means are over the cations. The mean bond length averages each kind of bond's median. The formation energy is from the elements' crystals and molecules, whose runs had their own cutoff and k-meshes, with no correction. The electrons' responses are plain r²SCAN's. The spectrum is of independent electrons on a finer mesh, with the empty bands raised by HSE06's shift. Tauc's line is fitted where α is 30,000 to 200,000 per cm, and no gap is given where it ends well below the cells' lowest transitions. The index is at 633 nm, from ε∞ in a finite field, with that spectrum's dispersion.", "check_against_measurements": {"summary": "Against measurements on dense films and bulk glasses of oxides and oxynitrides, this method's mean error, and its root-mean-square error in a change, were: density 1% low and 5% (45 cases); Young's modulus 18% low and 21% (29 cases); index 1% high and 3% (34 cases); dielectric constant κ 3% low and 37% (76 cases); Tauc gap 13% low and 23% (31 cases, and 1 with no value). Over amorphous materials of all sorts, they were 1% high and 2% for 50 bond lengths, and 1% high and 13% for 53 coordination numbers. No formation energy or thermal conductivity was compared.", "properties": {"density": {"bar": "met", "least_change_taken_as_resolved": "12%"}, "Young's modulus": {"bar": "missed, with an error in a change of 21% (23% among films), against a bar of 11% and 64% for predicting no change", "least_change_taken_as_resolved": "26%"}, "refractive index": {"bar": "missed, with an error in a change of 4.1% among films, against a bar of 3.5% and 19% for predicting no change", "least_change_taken_as_resolved": "7%"}, "dielectric constant κ": {"bar": "missed, with an error in a change of 37% (45% among films), against a bar of 15% and 90% for predicting no change", "least_change_taken_as_resolved": "57%"}, "Tauc gap": {"bar": "missed, with an error in a change of 23%, against a bar of 9% and 39% for predicting no change", "least_change_taken_as_resolved": "26%"}, "mean bond length": {"bar": "missed, with an error in a change of 2.7% among films, against a bar of 2% and 22% for predicting no change", "least_change_taken_as_resolved": "4%"}, "mean coordination number": {"bar": "missed, with an error in a change of 13% (15% among films), against a bar of 10% and 69% for predicting no change", "least_change_taken_as_resolved": "17%"}}}, "known_limit": "In the comparison with measurements, five of nine films with much La or Zr had a calculated κ of 1.6 to 1.8 times the measured one, though two of LaLuO₃ had a third too little. So a rise in κ that comes from adding either may not be real.", "atoms_in_the_cell": {"Hf": 9, "Nb": 8, "O": 70, "Zr": 16}, "density_g_per_cm3": 6.42, "youngs_modulus_gpa": 130.956, "mean_coordination": 6.545, "mean_bond_length_angstrom": 2.099, "formation_energy_ev_per_atom": -3.478, "static_dielectric_constant": 24.226, "refractive_index": 2.213, "tauc_gap_ev": 4.367, "bulk_modulus_gpa": 130.532, "shear_modulus_gpa": 49.128, "electronic_dielectric_constant": 4.704, "hse06_gap_between_levels_at_gamma_ev": 4.169, "failures": [], "structure_from_the_learned_potential": {"cubic_cell_side_angstrom": 10.861, "positions_angstrom": {"Hf": [[4.602, 3.943, 6.106], [10.457, 4.027, 5.315], [5.179, 7.139, 6.032], [8.361, 3.907, 1.834], [9.419, 3.521, 9.621], [0.099, 7.505, 3.444], [0.25, 8.134, 8.555], [10.749, 10.843, 4.034], [3.35, 2.362, 0.007]], "Nb": [[0.203, 5.554, 0.478], [0.55, 2.816, 2.471], [5.373, 10.422, 1.946], [7.79, 6.476, 4.774], [6.179, 3.964, 9.828], [7.205, 1.221, 4.848], [8.468, 10.2, 2.034], [5.02, 9.195, 9.212]], "O": [[1.389, 4.611, 1.653], [7.164, 7.759, 6.186], [0.976, 9.081, 4.454], [7.893, 4.886, 8.826], [10.028, 9.282, 2.677], [1.695, 9.729, 0.893], [3.679, 7.899, 9.806], [8.795, 5.11, 5.813], [7.88, 2.763, 10.813], [0.688, 9.952, 9.297], [0.484, 6.044, 4.877], [4.24, 6.619, 1.62], [3.242, 2.799, 7.054], [10.343, 7.191, 10.193], [4.445, 1.157, 1.48], [7.989, 2.238, 8.335], [10.31, 6.478, 1.907], [1.891, 3.514, 3.679], [1.578, 8.863, 7.154], [3.814, 10.567, 8.977], [9.215, 7.935, 8.02], [5.769, 0.671, 3.683], [1.909, 0.512, 3.848], [6.559, 4.569, 0.969], [6.256, 5.336, 5.985], [0.987, 1.416, 7.137], [1.962, 1.455, 9.534], [7.038, 0.368, 1.008], [7.232, 2.699, 2.978], [10.13, 3.39, 7.529], [3.431, 5.335, 4.958], [2.043, 7.182, 2.729], [0.391, 4.406, 9.633], [10.232, 3.383, 0.943], [8.568, 0.393, 3.631], [10.537, 1.005, 2.142], [7.176, 10.807, 6.129], [6.514, 10.467, 9.145], [10.047, 10.696, 5.866], [7.848, 5.54, 3.079], [9.176, 7.58, 4.479], [3.392, 7.86, 5.389], [9.919, 3.906, 3.325], [3.114, 0.143, 6.068], [3.947, 9.422, 2.848], [9.316, 10.415, 0.258], [8.889, 10.582, 8.339], [5.134, 4.731, 3.23], [6.021, 7.124, 4.065], [5.73, 3.767, 7.927], [3.921, 5.93, 7.314], [8.709, 2.381, 5.702], [6.962, 9.226, 2.503], [1.881, 6.571, 0.024], [2.901, 3.94, 9.57], [1.696, 1.888, 1.135], [3.764, 3.652, 1.498], [4.06, 2.634, 4.529], [1.46, 6.435, 8.102], [5.263, 2.409, 10.167], [7.384, 7.238, 0.682], [4.901, 9.358, 0.466], [6.251, 2.701, 5.682], [0.185, 2.089, 4.623], [9.055, 5.178, 0.095], [1.362, 4.172, 6.335], [5.11, 5.455, 9.917], [5.112, 8.735, 7.363], [6.799, 7.978, 9.065], [10.122, 1.585, 9.625]], "Zr": [[5.19, 2.774, 2.802], [2.943, 8.201, 1.069], [3.201, 5.962, 9.326], [7.582, 3.784, 6.933], [2.87, 9.671, 4.589], [2.07, 6.376, 6.137], [2.127, 10.677, 7.917], [7.986, 0.77, 9.981], [8.313, 6.831, 9.866], [0.542, 0.381, 0.157], [6.184, 6.342, 2.015], [3.124, 5.228, 2.818], [7.592, 9.199, 7.585], [1.46, 3.194, 8.23], [9.703, 1.218, 7.239], [2.25, 2.031, 5.268]]}}, "structure_relaxed_by_dft": {"cubic_cell_side_angstrom": 10.843, "positions_angstrom": {"Hf": [[4.591, 3.938, 6.111], [10.466, 4.022, 5.308], [5.165, 7.12, 6.008], [8.351, 3.919, 1.83], [9.407, 3.52, 9.592], [0.095, 7.483, 3.434], [0.247, 8.12, 8.534], [10.721, 10.82, 4.027], [3.348, 2.349, 0.014]], "Nb": [[0.201, 5.539, 0.476], [0.544, 2.813, 2.471], [5.36, 10.397, 1.953], [7.788, 6.462, 4.783], [6.18, 3.96, 9.822], [7.2, 1.231, 4.834], [8.452, 10.169, 2.025], [5.021, 9.165, 9.199]], "O": [[1.394, 4.592, 1.651], [7.15, 7.752, 6.161], [0.96, 9.068, 4.431], [7.88, 4.883, 8.793], [10.007, 9.245, 2.644], [1.694, 9.719, 0.882], [3.648, 7.895, 9.781], [8.797, 5.097, 5.796], [7.869, 2.773, 10.791], [0.686, 9.938, 9.264], [0.492, 6.028, 4.866], [4.229, 6.592, 1.606], [3.238, 2.786, 7.052], [10.335, 7.188, 10.183], [4.435, 1.15, 1.466], [7.973, 2.235, 8.318], [10.269, 6.426, 1.919], [1.854, 3.534, 3.705], [1.58, 8.828, 7.13], [3.831, 10.552, 8.961], [9.194, 7.924, 8.001], [5.747, 0.678, 3.673], [1.906, 0.515, 3.831], [6.544, 4.575, 0.97], [6.258, 5.33, 5.98], [0.98, 1.404, 7.124], [1.977, 1.439, 9.514], [7.022, 0.362, 1.012], [7.23, 2.696, 2.973], [10.107, 3.39, 7.495], [3.445, 5.34, 4.96], [2.036, 7.165, 2.726], [0.391, 4.405, 9.613], [10.213, 3.395, 0.933], [8.558, 0.378, 3.621], [10.512, 1.01, 2.146], [7.161, 10.802, 6.123], [6.499, 10.459, 9.129], [10.013, 10.656, 5.855], [7.838, 5.545, 3.076], [9.175, 7.572, 4.488], [3.383, 7.849, 5.375], [9.896, 3.89, 3.322], [3.108, 0.138, 6.061], [3.933, 9.398, 2.837], [9.302, 10.413, 0.258], [8.876, 10.563, 8.342], [5.142, 4.728, 3.23], [6.005, 7.118, 4.056], [5.724, 3.758, 7.918], [3.913, 5.907, 7.302], [8.694, 2.372, 5.679], [6.931, 9.213, 2.519], [1.882, 6.55, 0.038], [2.894, 3.921, 9.57], [1.683, 1.9, 1.124], [3.756, 3.645, 1.504], [4.031, 2.65, 4.515], [1.457, 6.423, 8.109], [5.266, 2.406, 10.15], [7.398, 7.259, 0.699], [4.898, 9.326, 0.468], [6.232, 2.697, 5.667], [0.183, 2.074, 4.623], [9.035, 5.172, 0.077], [1.374, 4.172, 6.344], [5.116, 5.464, 9.9], [5.103, 8.719, 7.341], [6.779, 7.971, 9.049], [10.12, 1.594, 9.592]], "Zr": [[5.183, 2.78, 2.796], [2.95, 8.181, 1.065], [3.201, 5.945, 9.323], [7.577, 3.78, 6.92], [2.856, 9.649, 4.577], [2.066, 6.376, 6.146], [2.141, 10.653, 7.905], [7.958, 0.774, 9.959], [8.301, 6.837, 9.856], [0.538, 0.377, 0.148], [6.17, 6.355, 2.029], [3.11, 5.219, 2.827], [7.569, 9.195, 7.558], [1.459, 3.174, 8.226], [9.685, 1.203, 7.226], [2.247, 2.016, 5.264]]}}, "run_times": ["melt and quench on the learned potential PET-MAD-S 1.6 (with VASP's single points, to correct its pressure), 6 runs (96 to 103 atoms): 4,986 to 11,513 s each on 4 vCPUs (AMD EPYC, Intel Xeon).", "r²SCAN+rVV10 relaxation in VASP, 6 runs (96 to 103 atoms): 248 to 915 s each on 16 vCPUs (AMD EPYC, Intel Xeon).", "r²SCAN response to a field in VASP, 4 runs (96 to 103 atoms): 1,126 to 2,189 s each on 16 vCPUs (AMD EPYC, Intel Xeon).", "r²SCAN+rVV10 force constants in VASP, 4 runs (96 to 103 atoms): 561 to 898 s each on 16 vCPUs (AMD EPYC).", "r²SCAN+rVV10 elastic constants in VASP, 6 runs (96 to 103 atoms): 604 to 1,525 s each on 16 vCPUs (AMD EPYC, Intel Xeon).", "HSE06 levels in VASP, 4 runs (96 to 103 atoms): 189 to 331 s each on 16 vCPUs (AMD EPYC, Intel Xeon).", "r²SCAN optical spectrum in VASP, 4 runs (96 to 103 atoms): 562 to 1,008 s each on 16 vCPUs (AMD EPYC, Intel Xeon).", "r²SCAN response to a field in VASP (again, by damped steps, as the Born charges had missed their sum rule) (103 atoms): 4,741 s on 16 vCPUs (AMD EPYC)."]}